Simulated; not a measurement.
{"material": "Lu₅Si₃ on 6H-SiC(000-1)", "family": "contacts to silicon carbide", "design": {"semiconductor": "6H-SiC", "face": "(000-1)", "contact": "Lu5Si3"}, "name": "Lu₅Si₃ on 6H-SiC(000-1)", "semiconductor": "6H-SiC", "semiconductor_face": "(000-1)", "contact": "Lu5Si3", "contact_structure": "relaxed from COD 7222809", "contact_space_group": "P6_3/mcm", "spin": "none, so any magnetic order is left out", "terminating_element": null, "segregated_element": null, "method": "Periodic cells of alternating semiconductor and contact, each with two interfaces and its own orientation of the contact, which takes the strain. The learned potential PET-MAD chose each cell's endings and arrangement. Our DFT code then relaxed all but the semiconductor's middle in r²SCAN (PAW, 480 eV). A barrier joins r²SCAN's Fermi level to the bulk's HSE06 band edges through the electrostatic potential in that middle, with spin–orbit coupling in the valence edge. It is the named face's, and the interface energy is the mean of that face's and the opposite one's. The interface energy is against the bulk semiconductor and the strained contact, whose strain energy is the learned potential's, at the chemical potentials given, which are in the middle of any range that is left free, and against the pure element for any added atoms. That with no reservoir has each cell at the potentials that favour it least, of those that the two crystals allow. A relaxation has settled once its forces are under 0.12 eV/Å and the next step promises under 0.03 eV, or once they are under 0.35 eV/Å and two steps have gained under 0.03 eV.", "check_against_measurements": {"summary": "This method failed its comparison with measurements on such contacts. Against 8 published barriers of cleanly laid or reacted contacts on bare 6H-SiC, it was 0.39 eV off (root mean square), and 0.18 eV too high on average. Seven more, on oxygen-covered 3C-SiC, were 0.71 eV too low. Over all 15, the difference between two contacts was 0.51 eV off, which is worse than the 0.41 eV of predicting none, and had the right sign in only 12 of 23 pairs that differ by 0.2 eV or more. Most compounds, and interface energies, are unchecked. The calculated gaps are 0.11 to 0.14 eV under the measured ones in Hara's thesis (Kyoto University). So these values are this method's, and aren't known to be a real contact's.", "properties": {}}, "known_limit": "Where our DFT code holds a lanthanide's 4f shell in the core, it uses pslibrary's PAW files with an added f projector. That projector was set by agreement with VASP, so a repeat in VASP isn't wholly independent.", "notes": ["on this polar face the barrier is rough, as the potential's slope in the semiconductor's middle is followed in a straight line to the face", "the 4f electrons of Lu are held in the core, as for a trivalent atom", "every interface is clean and at 0 K; the search lets the outer 3 to 4 Å of each crystal mix, which for a reactive metal can take up most or all of the contact, as that may be only 11 Å thick", "the search is short and can miss the lowest arrangement, and the barriers have no image lowering or band bending", "the k-mesh is shifted to leave out the zone's centre, so states at a band's very edge aren't sampled; a negative barrier means that the Fermi level lies in the band, and its size is rough", "VASP supplied the band edges' small steps from the k-mesh to the true extrema, and the spin–orbit shift", "the search could add or remove outer atoms, so the element that meets the contact needn't be the one that usually ends this face"], "caution": "Some of these results are doubtful; see the notes after them.", "electron_barrier_eV": 1.82, "hole_barrier_eV": 1.09, "hse06_band_gap_eV": 2.91, "interface_energy_J_per_m2": 1.53, "interface_energy_with_no_reservoir_J_per_m2": 1.67, "values_are": "means over the cells", "cells_without_a_result": 0, "barrier_standard_error_eV": 0.27, "barrier_standard_error_is": "from the 0.27 eV by which such a contact's cells usually scatter", "chemical_potentials_against_the_elements_eV": {"Si": -0.36, "C": -0.36, "Lu": -1.06}, "cells": [{"contact_face": "(0001)", "contact_strains_percent": [-0.7, -0.7], "area_angstrom2": 57.4, "formula": "C63Lu27Si82", "electron_barrier_eV": 1.82, "hole_barrier_eV": 1.09, "interface_energy_J_per_m2": 1.53, "rough_electron_barrier_at_the_opposite_face_eV": 1.14, "k_mesh": [4, 4, 1], "largest_force_eV_per_angstrom": 0.119, "relaxation_settled": true, "thickest_mixed_layer_angstrom": 1.6, "contact_atoms": 45, "contact_atoms_over_3.6_angstrom_from_the_semiconductors": 31, "structure_from_the_learned_potential": {"lattice_angstrom": [[6.153, 5.329, 0.0], [-7.692, 2.664, 0.0], [-3.075, 2.085, 40.731]], "species": ["Si", "Si", "Si", "Lu", "Lu", "Lu", "Lu", "Lu", "Si", "Lu", "Si", "Si", "Lu", "Lu", "Si", "Si", "Si", "Si", "Si", "Si", "Si", "C", "C", "C", "C", "C", "C", "C", "Si", "Si", "Si", "Si", "Si", "Si", "Si", "C", "C", "C", "C", "C", "C", "C", "Si", "Si", "Si", "Si", "Si", "Si", "Si", "C", "C", "C", "C", "C", "C", "C", "Si", "Si", "Si", "Si", "Si", "Si", "Si", "C", "C", "C", "C", "C", "C", "C", "Si", "Si", "Si", "Si", "Si", "Si", "Si", "C", "C", "C", "C", "C", "C", "C", "Si", "Si", "Si", "Si", "Si", "Si", "Si", "C", "C", "C", "C", "C", "C", "C", "Si", "Si", "Si", "Si", "Si", "Si", "Si", "C", "C", "C", "C", "C", "C", "C", "Si", "Si", "Si", "Si", "Si", "Si", "Si", "C", "C", "C", "C", "C", "C", "C", "Si", "Si", "Si", "Si", "Si", "Si", "Si", "C", "C", "C", "C", "C", "C", "C", "Lu", "Lu", "Lu", "Lu", "Si", "Si", "Si", "Si", "Lu", "Lu", "Lu", "Lu", "Lu", "Si", "Si", "Si", "Si", "Lu", "Lu", "Lu", "Si", "Si", "Lu", "Lu", "Lu", "Si", "Lu", "Lu", "Si", "Si", "Lu", "Lu"], "cartesian_positions_angstrom": [[-3.116, 6.1, -15.479], [-5.243, 2.269, -15.444], [-0.864, 2.341, -15.478], [-0.358, 5.11, -15.517], [3.042, 5.778, -15.51], [1.934, 2.468, -15.49], [-3.07, 3.563, -13.914], [-0.006, 0.005, -13.633], [-5.493, 4.0, -12.68], [1.216, 6.369, -12.685], [-2.257, 1.248, -12.669], [-1.482, 5.429, -12.677], [3.364, 3.765, -12.685], [0.031, 3.201, -12.685], [1.539, 4.444, -10.469], [-4.664, 4.395, -10.42], [-3.011, 1.759, -10.415], [-1.553, 4.508, -10.418], [-0.066, 7.155, -10.35], [4.689, 4.48, -10.349], [-0.006, 1.696, -10.348], [3.097, 3.552, -9.855], [-0.011, 3.539, -9.854], [1.531, 6.239, -9.852], [-3.076, 3.555, -9.821], [-6.159, 3.558, -9.662], [-1.535, 0.884, -9.659], [-1.532, 6.226, -9.664], [3.084, 3.557, -7.91], [1.533, 6.225, -7.909], [-0.002, 3.546, -7.91], [-3.076, 3.555, -7.897], [-1.538, 6.219, -7.815], [-1.537, 0.89, -7.813], [-6.152, 3.554, -7.814], [3.062, 5.325, -7.269], [0.012, 5.32, -7.269], [1.542, 2.681, -7.269], [-3.09, 5.324, -7.258], [-1.537, 2.681, -7.257], [-4.602, 2.658, -7.257], [-1.537, 7.995, -7.205], [-4.607, 2.66, -5.351], [-3.084, 5.327, -5.352], [-1.536, 2.674, -5.351], [0.008, 5.324, -5.357], [0.001, 0.001, -5.326], [1.541, 2.674, -5.357], [3.07, 5.327, -5.357], [-6.146, 3.557, -4.725], [3.076, 3.555, -4.724], [-3.076, 3.553, -4.722], [-1.537, 6.21, -4.725], [-1.544, 0.892, -4.725], [0.003, 3.553, -4.724], [1.538, 6.216, -4.724], [-6.153, 3.553, -2.831], [3.077, 3.553, -2.831], [-3.077, 3.553, -2.831], [-1.538, 6.217, -2.831], [-1.538, 0.888, -2.831], [0.0, 3.553, -2.831], [1.538, 6.217, -2.831], [0.0, 1.776, -2.204], [1.538, 4.441, -2.204], [-4.615, 4.441, -2.204], [4.615, 4.441, -2.204], [-3.077, 1.776, -2.204], [-1.538, 4.441, -2.204], [0.0, 7.105, -2.204], [0.0, 1.776, -0.317], [1.538, 4.441, -0.317], [-4.615, 4.441, -0.317], [4.615, 4.441, -0.317], [-3.077, 1.776, -0.317], [-1.538, 4.441, -0.317], [0.0, 7.105, -0.317], [-4.615, 2.664, 0.307], [-3.077, 5.329, 0.307], [-1.538, 2.664, 0.307], [0.0, 5.329, 0.307], [0.0, 0.0, 0.307], [1.538, 2.664, 0.307], [3.077, 5.329, 0.307], [-4.615, 2.664, 2.2], [-3.077, 5.329, 2.2], [-1.538, 2.664, 2.2], [0.0, 5.329, 2.2], [0.0, 0.0, 2.2], [1.538, 2.664, 2.2], [3.077, 5.329, 2.2], [0.0, 1.776, 2.831], [1.538, 4.441, 2.831], [-4.615, 4.441, 2.831], [4.615, 4.441, 2.831], [-3.077, 1.776, 2.831], [-1.538, 4.441, 2.831], [0.0, 7.105, 2.831], [-0.001, 1.775, 4.722], [1.54, 4.437, 4.724], [-4.613, 4.44, 4.723], [4.616, 4.438, 4.723], [-3.08, 1.776, 4.722], [-1.536, 4.439, 4.723], [-0.002, 7.102, 4.724], [-6.153, 3.551, 5.341], [3.08, 3.551, 5.352], [-3.073, 3.553, 5.348], [-1.54, 6.213, 5.353], [-1.544, 0.887, 5.342], [0.001, 3.55, 5.349], [1.536, 6.212, 5.348], [-6.151, 3.553, 7.23], [-1.551, 0.889, 7.232], [-3.066, 3.548, 7.242], [3.08, 3.551, 7.248], [0.004, 3.546, 7.246], [1.531, 6.208, 7.242], [-1.543, 6.212, 7.252], [1.548, 2.662, 7.848], [-4.608, 2.658, 7.83], [-0.012, 0.007, 7.824], [-1.53, 2.654, 7.862], [-3.08, 5.324, 7.881], [3.07, 5.325, 7.866], [-0.007, 5.322, 7.869], [1.559, 2.625, 9.761], [-4.566, 2.688, 9.719], [-0.01, 0.057, 9.706], [-3.068, 5.271, 9.796], [-1.498, 2.642, 9.785], [3.013, 5.354, 9.774], [-0.024, 5.28, 9.784], [-1.54, 6.269, 10.383], [0.035, 3.51, 10.411], [-3.043, 3.517, 10.398], [-6.138, 3.533, 10.336], [1.503, 6.233, 10.397], [3.054, 3.557, 10.453], [-1.574, 0.878, 10.443], [0.118, 7.191, 11.922], [4.568, 4.392, 11.959], [-2.603, 2.701, 12.549], [1.159, 3.597, 12.506], [-1.256, 5.11, 13.331], [-5.526, 3.754, 13.899], [3.11, 5.465, 13.978], [-1.017, 3.782, 15.262], [-0.452, 0.79, 15.372], [-3.572, 5.526, 15.094], [0.663, 6.37, 15.194], [1.046, 3.442, 17.229], [-2.831, 2.722, 17.248], [3.033, 5.299, 16.311], [-5.365, 3.69, 16.26], [-1.415, 5.562, 16.984], [-0.623, 1.788, 19.006], [-6.169, 2.557, 18.728], [-1.178, 4.706, 19.612], [4.259, 4.526, 18.713], [1.521, 5.516, 19.276], [-3.981, 4.428, 19.382], [1.56, 3.03, 20.568], [-3.082, 2.066, 20.586], [0.378, 5.922, 22.277], [3.126, 4.949, 22.21], [-0.362, 0.484, 22.002], [-3.064, 5.252, 22.274], [-0.927, 3.4, 22.231], [-5.246, 3.344, 22.13], [1.532, 2.963, 23.705], [-3.062, 2.101, 23.771]]}, "structure_relaxed_in_r2scan": {"lattice_angstrom": [[6.153, 5.329, 0.0], [-7.692, 2.664, 0.0], [-3.125, 2.208, 40.785]], "species": ["Si", "Si", "Si", "Lu", "Lu", "Lu", "Lu", "Lu", "Si", "Lu", "Si", "Si", "Lu", "Lu", "Si", "Si", "Si", "Si", "Si", "Si", "Si", "C", "C", "C", "C", "C", "C", "C", "Si", "Si", "Si", "Si", "Si", "Si", "Si", "C", "C", "C", "C", "C", "C", "C", "Si", "Si", "Si", "Si", "Si", "Si", "Si", "C", "C", "C", "C", "C", "C", "C", "Si", "Si", "Si", "Si", "Si", "Si", "Si", "C", "C", "C", "C", "C", "C", "C", "Si", "Si", "Si", "Si", "Si", "Si", "Si", "C", "C", "C", "C", "C", "C", "C", "Si", "Si", "Si", "Si", "Si", "Si", "Si", "C", "C", "C", "C", "C", "C", "C", "Si", "Si", "Si", "Si", "Si", "Si", "Si", "C", "C", "C", "C", "C", "C", "C", "Si", "Si", "Si", "Si", "Si", "Si", "Si", "C", "C", "C", "C", "C", "C", "C", "Si", "Si", "Si", "Si", "Si", "Si", "Si", "C", "C", "C", "C", "C", "C", "C", "Lu", "Lu", "Lu", "Lu", "Si", "Si", "Si", "Si", "Lu", "Lu", "Lu", "Lu", "Lu", "Si", "Si", "Si", "Si", "Lu", "Lu", "Lu", "Si", "Si", "Lu", "Lu", "Lu", "Si", "Lu", "Lu", "Si", "Si", "Lu", "Lu"], "cartesian_positions_angstrom": [[-3.118, 6.076, -15.581], [-5.239, 2.27, -15.518], [-0.875, 2.35, -15.541], [-0.352, 5.115, -15.511], [3.055, 5.771, -15.472], [1.924, 2.476, -15.513], [-3.075, 3.59, -14.029], [-0.022, -0.002, -13.247], [-5.422, 4.016, -12.693], [1.197, 6.375, -12.671], [-2.317, 1.345, -12.698], [-1.504, 5.335, -12.663], [3.385, 3.786, -12.655], [0.06, 3.176, -12.698], [1.536, 4.439, -10.471], [-4.67, 4.398, -10.399], [-3.009, 1.752, -10.398], [-1.546, 4.512, -10.394], [-0.109, 7.179, -10.384], [4.738, 4.509, -10.395], [-0.008, 1.65, -10.399], [3.113, 3.562, -9.869], [-0.01, 3.522, -9.86], [1.515, 6.242, -9.868], [-3.076, 3.554, -9.821], [-6.158, 3.561, -9.651], [-1.54, 0.886, -9.649], [-1.531, 6.223, -9.648], [3.089, 3.561, -7.921], [1.526, 6.224, -7.918], [0.001, 3.54, -7.916], [-3.076, 3.554, -7.892], [-1.54, 6.221, -7.814], [-1.536, 0.891, -7.816], [-6.154, 3.553, -7.816], [3.06, 5.328, -7.268], [0.011, 5.317, -7.266], [1.546, 2.682, -7.266], [-3.091, 5.325, -7.249], [-1.536, 2.681, -7.248], [-4.604, 2.656, -7.25], [-1.538, 7.996, -7.194], [-4.607, 2.659, -5.353], [-3.086, 5.326, -5.352], [-1.537, 2.675, -5.352], [0.008, 5.323, -5.36], [0.0, 0.001, -5.326], [1.54, 2.675, -5.36], [3.068, 5.326, -5.361], [-6.146, 3.558, -4.722], [3.076, 3.555, -4.721], [-3.077, 3.553, -4.719], [-1.538, 6.21, -4.723], [-1.546, 0.892, -4.722], [0.002, 3.553, -4.721], [1.538, 6.216, -4.722], [-6.153, 3.553, -2.831], [3.077, 3.553, -2.831], [-3.077, 3.553, -2.831], [-1.538, 6.217, -2.831], [-1.538, 0.888, -2.831], [0.0, 3.553, -2.831], [1.538, 6.217, -2.831], [0.0, 1.776, -2.204], [1.538, 4.441, -2.204], [-4.615, 4.441, -2.204], [4.615, 4.441, -2.204], [-3.077, 1.776, -2.204], [-1.538, 4.441, -2.204], [0.0, 7.105, -2.204], [0.0, 1.776, -0.317], [1.538, 4.441, -0.317], [-4.615, 4.441, -0.317], [4.615, 4.441, -0.317], [-3.077, 1.776, -0.317], [-1.538, 4.441, -0.317], [0.0, 7.105, -0.317], [-4.615, 2.664, 0.307], [-3.077, 5.329, 0.307], [-1.538, 2.664, 0.307], [0.0, 5.329, 0.307], [0.0, 0.0, 0.307], [1.538, 2.664, 0.307], [3.077, 5.329, 0.307], [-4.615, 2.664, 2.2], [-3.077, 5.329, 2.2], [-1.538, 2.664, 2.2], [0.0, 5.329, 2.2], [0.0, 0.0, 2.2], [1.538, 2.664, 2.2], [3.077, 5.329, 2.2], [0.0, 1.776, 2.831], [1.538, 4.441, 2.831], [-4.615, 4.441, 2.831], [4.615, 4.441, 2.831], [-3.077, 1.776, 2.831], [-1.538, 4.441, 2.831], [0.0, 7.105, 2.831], [0.003, 1.771, 4.72], [1.545, 4.434, 4.722], [-4.61, 4.436, 4.722], [4.621, 4.434, 4.72], [-3.074, 1.771, 4.722], [-1.533, 4.437, 4.723], [0.004, 7.098, 4.723], [-6.15, 3.546, 5.338], [3.086, 3.548, 5.347], [-3.07, 3.549, 5.346], [-1.534, 6.211, 5.353], [-1.536, 0.88, 5.34], [0.006, 3.547, 5.343], [1.542, 6.207, 5.346], [-6.142, 3.542, 7.227], [-1.538, 0.876, 7.229], [-3.063, 3.541, 7.24], [3.092, 3.544, 7.242], [0.014, 3.539, 7.234], [1.543, 6.203, 7.24], [-1.534, 6.207, 7.252], [1.561, 2.652, 7.84], [-4.607, 2.65, 7.833], [-0.001, -0.003, 7.847], [-1.52, 2.642, 7.843], [-3.069, 5.32, 7.88], [3.083, 5.316, 7.869], [0.004, 5.316, 7.863], [1.567, 2.605, 9.73], [-4.563, 2.678, 9.727], [0.009, 0.051, 9.738], [-3.063, 5.253, 9.792], [-1.48, 2.639, 9.74], [3.042, 5.334, 9.779], [0.006, 5.258, 9.77], [-1.518, 6.236, 10.416], [0.044, 3.496, 10.385], [-3.029, 3.503, 10.362], [-6.123, 3.528, 10.379], [1.538, 6.22, 10.407], [3.066, 3.536, 10.467], [-1.557, 0.877, 10.472], [0.121, 7.082, 11.928], [4.609, 4.339, 11.961], [-2.538, 2.488, 12.365], [1.286, 3.407, 12.403], [-1.169, 4.78, 13.53], [-5.66, 3.643, 13.977], [3.188, 5.351, 14.037], [-1.104, 4.003, 15.83], [-0.499, 0.829, 15.573], [-3.568, 5.46, 15.126], [0.634, 6.301, 15.244], [1.264, 3.322, 17.366], [-3.044, 2.53, 17.385], [3.048, 5.238, 16.373], [-5.405, 3.62, 16.325], [-1.578, 6.236, 16.994], [-0.672, 1.875, 19.074], [-6.243, 2.646, 18.893], [-1.22, 4.751, 19.346], [4.22, 4.643, 18.934], [1.501, 5.635, 19.192], [-4.066, 4.535, 19.311], [1.503, 3.157, 20.593], [-3.142, 2.173, 20.618], [0.306, 6.037, 22.259], [3.058, 5.072, 22.214], [-0.425, 0.604, 22.142], [-3.096, 5.362, 22.234], [-0.982, 3.519, 22.16], [-5.289, 3.47, 22.124], [1.478, 3.054, 23.69], [-3.114, 2.23, 23.815]]}}], "notes_on_the_results": {"notes": ["in its cell the two crystals have mixed, so the interface isn't abrupt: the barrier there is that of the mixed layer found, and not of the contact's own crystal and face, and the interface energy includes the heat of that reaction, as far as this thin cell and short search let it go", "the search could add or remove atoms at the chemical potentials given, as if from a reservoir, and the interface energy includes what that gained; had the two crystals been their only source, with pure elements left over, the same cells would give 1.67 J/m², or less if those elements reacted in turn"]}, "run_times": ["structure search with the learned potential PET-MAD (172 atoms): 635 s on 16 vCPUs (AMD EPYC).", "r²SCAN relaxation in our DFT code (172 atoms): 321 s on 16 vCPUs (Intel Xeon).", "r²SCAN single point in our DFT code (172 atoms): 508 s on 16 vCPUs (Intel Xeon)."]}